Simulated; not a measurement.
{"formula": "Ca2VPt3Si4", "space_group": "P-4m2", "property": "relaxed structure and formation energy", "method": {"name": "r²SCAN", "program": "dft", "known_error": "On magnetic metals in our tests, it missed measured formation enthalpies by 0.08 eV per atom and volumes by 2% on average. Its competing phases and elements may have used any of our builds. Put on one zero, their energies agreed within 0.13 meV per atom in nine of ten, but about one magnetic run in fifty ended in another state."}, "notes": ["A learned potential took the relaxation's first steps, and DFT finished it. No distortion of lower symmetry was looked for, except any that an order of spins or orbitals brings, so the crystal may be unstable against one.", "The values with spin–orbit coupling rest on a further run, with no atom moved and the spins started along c. All the others leave it out.", "The hull is built from a list of measured and predicted phases of these elements, in the same method. Most of those were relaxed by a learned potential and then loosely by DFT, which in a few left the potential's cell as it was.", "In our tests the cohesive energies of 22 transition metals missed by 0.4 eV per atom on average, and a compound carries its elements' errors in proportion.", "The states at the Fermi level are averaged over about 0.1 eV.", "A label such as Pt1 counts that element's sites, in the structure's order.", "Our list of phases has no other structure of this formula, so none was compared.", "A non-collinear magnetic order, of which none was calculated, may be lower.", "r²SCAN can give a metal moments that are too large, or that the real one lacks, and can choose the wrong order."], "structure": {"cell": {"a": 4.147, "c": 10.186}, "sites": [["Ca", "2g", 0, 0.5, 0.2529], ["V", "1a", 0, 0, 0], ["Pt", "1b", 0.5, 0.5, 0], ["Pt", "2g", 0, 0.5, 0.6236], ["Si", "1c", 0.5, 0.5, 0.5], ["Si", "1d", 0, 0, 0.5], ["Si", "2g", 0, 0.5, 0.8647]], "relaxed_in": "r²SCAN", "before_relaxation": {"source": "a calculated one from the Alexandria database", "space_group": "P-4m2", "cell": {"a": 4.146, "c": 10.307}, "sites": [["Ca", "2g", 0, 0.5, 0.2502], ["V", "1a", 0, 0, 0], ["Pt", "1b", 0.5, 0.5, 0], ["Pt", "2g", 0, 0.5, 0.6247], ["Si", "1c", 0.5, 0.5, 0.5], ["Si", "1d", 0, 0, 0.5], ["Si", "2g", 0, 0.5, 0.8667]]}}, "values": {"formation_energy_eV_per_atom": -0.895, "energy_above_hull_meV_per_atom": 43, "cohesive_energy_eV_per_atom": 5.35, "band_gap_eV": 0.0, "states_at_fermi_level_per_eV_per_atom": 0.47, "unenhanced_sommerfeld_coefficient_mJ_per_K2_per_mol_of_atoms": 1.12, "density_g_per_cm3": 7.86, "volume_Å3_per_atom": 17.52, "magnetic_order": "antiferromagnetic", "kind_of_order_is_decided_in_this_method": true, "net_moment_μB_per_formula_unit": 0.0, "formation_energy_with_spin_orbit_eV_per_atom": -0.891, "band_gap_with_spin_orbit_eV": 0.0, "states_at_fermi_level_with_spin_orbit_per_eV_per_atom": 0.47, "dimensions_of_bonding": 3, "is_polar": false, "nearest_neighbours_Å": {"Pt–Si": 2.43, "V–Si": 2.49, "Ca–Si": 3.17}, "neighbours": {"Ca": "8 Si (4 at 3.17 and 4 at 3.26 Å), 6 Pt (4 at 3.19 and 2 at 3.31 Å) and 2 V at 3.31 Å", "V": "4 Si at 2.49 Å, 4 Pt at 2.93 Å and 4 Ca at 3.31 Å", "Pt1": "4 Si at 2.49 Å, 4 V at 2.93 Å and 4 Ca at 3.31 Å", "Pt2": "5 Si (4 at 2.43 and 1 at 2.46 Å) and 4 Ca at 3.19 Å", "Si1 and Si2": "4 Pt at 2.43 Å, 4 Si at 2.93 Å and 4 Ca at 3.26 Å", "Si3": "3 Pt (1 at 2.46 and 2 at 2.49 Å), 2 V at 2.49 Å and 4 Ca at 3.17 Å"}, "shortest_distances_of_other_pairs_Å": {"Pt–Pt": 3.87}, "lowest_mixture_of_other_formulas": [{"formula": "CaPt2Si2", "space_group": "P4/nmm", "share_of_atoms": 0.5, "formation_energy_eV_per_atom": -1.013, "structure_is_by_analogy": true}, {"formula": "CaPtSi", "space_group": "P2_13", "share_of_atoms": 0.3, "formation_energy_eV_per_atom": -1.071, "structure_is_from": "the Materials Project"}, {"formula": "V5Si3", "space_group": "I4/mcm", "share_of_atoms": 0.114, "formation_energy_eV_per_atom": -0.622, "structure_is_from": "the Materials Project"}, {"formula": "VSi2", "space_group": "P6_222", "share_of_atoms": 0.086, "formation_energy_eV_per_atom": -0.464, "structure_is_from": "the Materials Project"}], "energy_above_that_mixture_meV_per_atom": 43}, "notes_on_the_results": {"notes": ["The formation energy is relative to fcc Ca, bcc V, fcc Pt and diamond Si."]}, "run_times": {"relaxation_and_ground_state": ["The learned potential PET-OMat, first guess at the structure, which DFT may not use (10 atoms): 17 s on 4 vCPUs (AMD EPYC).", "r²SCAN single point, 5 runs (10 atoms): from 11 s (256 k-points, light settings) to 51 s (486 k-points, spin-polarised) on 4 vCPUs, summing to 2.2 min.", "r²SCAN single point, 7 runs (spin-polarised): from 15 s (20 atoms, 128 k-points, light settings) to 42 s (40 atoms, 81 k-points, light settings) on 16 vCPUs (AMD EPYC), summing to 2.8 min.", "r²SCAN relaxation, 2 runs (spin-polarised): 21 s (10 atoms, 256 k-points, 5 steps) and 31 s (20 atoms, 128 k-points, 4 steps) on 16 vCPUs (AMD EPYC).", "r²SCAN single point with band energies (20 atoms, 294 k-points, bands at 72 k-points, spin-polarised): 48 s on 16 vCPUs (AMD EPYC).", "r²SCAN single point with density of states (20 atoms, 75 k-points, 600-point k-mesh for the density of states, spin-polarised): 46 s on 16 vCPUs (AMD EPYC).", "r²SCAN+SOC single point with density of states (20 atoms, 75 k-points, 600-point k-mesh for the density of states): 64 s on 16 vCPUs (AMD EPYC).", "Together these used 1.8 vCPU-hours."]}}